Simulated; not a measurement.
{"material": "amorphous Si₉₂B₈ oxynitride with 60% N", "nominal_atomic_percent": {"B": 3.19, "N": 36.07, "O": 24.05, "Si": 36.69}, "how_its_cells_were_made": "The learned potential PET-MAD-S 1.6 cooled 6 melts of about 100 atoms (starting temperature 3900 to 4400 K) at 110 to 120 K/ps, with its pressure corrected to DFT's, to 45% of their starting temperature, and then to 300 K in a few ps. VASP, in r²SCAN+rVV10 without spin, then relaxed each glass's atoms and volume at 0 K. Springs kept the hot anions from pairing. So fast a quench leaves more disorder than a real glass has, and the composition may really crystallise or unmix.", "caution": "Some of these results are doubtful; see the notes after them.", "cell": "Number 6 of 6. One cell's values scatter about the glass's.", "atoms_in_the_cell": {"B": 3, "N": 37, "O": 25, "Si": 38}, "structure": {"method": "A learned potential's quench, last relaxed in r²SCAN+rVV10 by our DFT code.", "cubic_cell_side_angstrom": 11.097, "positions_angstrom": {"B": [[5.42, 9.69, 9.85], [2.1, 8.66, 10.1], [6.3, 5.96, 9.66]], "N": [[6.1, 9.2, 10.92], [1.96, 5.12, 5.96], [4.97, 5.03, 1.93], [3.57, 3.38, 4.16], [6.81, 3.67, 6.5], [6.42, 5.38, 4.29], [9.8, 2.28, 7.92], [8.25, 10.96, 0.56], [8.71, 10.16, 9.35], [5.95, 4.71, 9.02], [1.27, 5.22, 8.55], [4.0, 4.3, 6.94], [5.13, 10.32, 8.76], [1.42, 2.92, 7.85], [9.84, 10.59, 6.73], [2.51, 9.6, 10.88], [10.42, 4.35, 6.5], [7.92, 8.56, 7.05], [8.24, 6.25, 6.11], [5.76, 6.37, 6.85], [10.23, 3.95, 9.71], [1.51, 1.7, 2.99], [8.73, 3.89, 4.22], [6.41, 8.11, 4.79], [2.42, 5.23, 2.58], [1.16, 3.56, 0.78], [0.7, 8.6, 6.21], [5.69, 2.03, 8.45], [2.95, 5.69, 10.96], [4.0, 6.29, 4.57], [0.38, 3.76, 4.28], [7.06, 10.2, 2.86], [7.69, 0.7, 6.97], [6.73, 7.28, 2.2], [5.75, 6.49, 10.88], [2.37, 1.88, 5.65], [0.42, 5.85, 0.17]], "O": [[3.52, 0.32, 3.96], [10.94, 10.25, 0.17], [9.75, 3.79, 1.41], [11.08, 6.45, 4.63], [1.71, 7.66, 9.39], [1.65, 10.24, 2.26], [8.16, 1.86, 2.42], [3.55, 2.67, 1.54], [1.97, 7.81, 3.69], [10.07, 1.45, 10.46], [9.92, 1.72, 5.35], [1.12, 0.09, 7.29], [5.86, 1.12, 1.59], [7.48, 4.52, 1.95], [1.7, 0.96, 0.4], [3.85, 7.35, 1.81], [3.31, 1.05, 8.03], [5.55, 3.17, 11.05], [7.8, 2.75, 9.94], [5.27, 1.5, 5.74], [7.28, 6.72, 9.04], [8.23, 8.12, 0.15], [8.74, 8.34, 4.05], [0.88, 10.77, 4.71], [4.21, 1.07, 10.54]], "Si": [[10.75, 4.26, 0.19], [9.34, 1.14, 6.76], [8.06, 7.87, 5.43], [4.88, 1.9, 0.64], [3.5, 4.83, 5.36], [3.77, 4.08, 2.57], [9.33, 2.53, 9.5], [3.9, 1.59, 4.94], [7.78, 9.62, 10.7], [7.38, 0.43, 1.95], [6.47, 5.59, 2.61], [1.4, 10.47, 0.65], [8.44, 10.12, 7.6], [0.35, 10.22, 6.22], [4.58, 0.79, 8.95], [5.6, 6.69, 5.13], [1.76, 5.14, 1.01], [6.46, 1.92, 6.88], [1.89, 0.09, 3.54], [7.33, 6.96, 7.44], [8.55, 3.44, 2.49], [7.18, 8.66, 3.32], [1.79, 2.17, 1.4], [5.61, 4.71, 7.34], [10.97, 3.73, 8.09], [0.88, 7.76, 4.88], [1.97, 1.45, 7.26], [1.54, 6.1, 9.91], [9.64, 11.04, 10.67], [7.65, 4.74, 5.3], [1.7, 2.75, 4.32], [4.34, 6.15, 0.71], [10.04, 3.3, 5.12], [6.28, 3.15, 9.6], [6.7, 7.7, 0.56], [3.11, 6.76, 3.15], [0.4, 5.09, 5.41], [2.3, 4.38, 7.53]]}}, "density": {"method": "The volume that VASP's r²SCAN+rVV10 gave after the learned potential's quench.", "known_error": "It was 4% from the measured density (root mean square) in 45 oxide glasses and dense films.", "g_per_cm3": 2.45}, "thermal_conductivity": {"method": "Calculated by the harmonic theory of Allen and Feldman, in r²SCAN+rVV10 without spin, by our plane-wave PAW DFT code. That relaxed the cell's atoms again at its volume, to 0.003 eV/Å, and found its force constants by perturbation theory, at 500 eV and Γ. They were interpolated to 4×4×4 wavevectors, with the long-ranged forces of the Born charges. A mode's diffusivity sums its couplings to the others by the heat flux, and we gave that sum's delta function a Gaussian's standard deviation of 1.7 meV, which is four spacings of the lower half of the modes. The modes have Bose–Einstein statistics, and the structure is frozen at every temperature. Anharmonicity, the long free paths of sound waves, any electrons' heat and a film's interfaces are left out.", "known_error": "It usually reads low, and it failed its check on films. For about 55 bulk oxide glasses at room temperature, it gave a median 0.8 of the measured value, and 0.65 to 1.1 for eight in ten. About a quarter of those were measured as diffusivities, which we multiplied by our own heat capacities. For 19 oxide and nitride films the median was 0.8 too, but that range was 0.5 to 1.6, and it predicted the changes between one laboratory's films no better than assuming none. In–Zn and In–Ga–Zn oxides read 0.45 to 0.75, and no oxide of Hf or Zr could be checked. Other temperatures are nearly unchecked, and the cold values can be much lower still, as Si₃N₄'s was at 100 K.", "at_300_k_w_per_m_k": 0.968, "along_x_y_and_z_at_300_k_w_per_m_k": [0.925, 0.895, 1.08], "by_temperature_w_per_m_k": {"100 K": 0.404, "150 K": 0.611, "200 K": 0.765, "250 K": 0.881, "300 K": 0.968, "400 K": 1.09, "500 K": 1.16, "600 K": 1.21}}, "dielectric_response": {"method": "Perturbation theory in r²SCAN+rVV10 by our DFT code, on a shifted 2×2×2 mesh, with the ions' part from the harmonic modes at Γ. One soft mode can dominate that part in a cell.", "known_error": "These weren't themselves checked against measurements. In 356 oxide cells both constants were a median 2% above those of a method in VASP, whose static constant erred by about 25% against measured oxides. That one was 1.6 to 1.8 times too high for five of nine films with much La or Zr, and only 0.4 to 0.6 of the four highest measured constants, those of Nb₂O₅, SrTa₂O₆, LaLuO₃ and a bismuth borate.", "electronic_dielectric_constant": 2.99, "static_dielectric_constant": 5.57, "mean_born_charges_e": {"B": 1.76, "N": -2.14, "O": -1.8, "Si": 3.13}}, "notes_on_the_results": {"caution": ["In this cell, as last relaxed in r²SCAN+rVV10 by our DFT code, boron has only two neighbours within 2 Å at 2 of 3 sites. The learned potential's fast quench often leaves such atoms, which a real glass needn't have. In r²SCAN+rVV10, cells with them typically have a harmonic mode at 1,800 to 2,100 cm⁻¹, which cells without them lack."]}, "run_times": ["r²SCAN+rVV10 relaxation, perturbation theory with a field and Allen–Feldman sums in our DFT code (103 atoms): 426 s on 16 vCPUs (AMD EPYC)."]}